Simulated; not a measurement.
{"formula": "YZr3Rh4", "space_group": "R-3m", "property": "optical response and colour of a metal", "method": {"name": "r²SCAN", "program": "dft", "known_error": "In our tests on 21 metals, its reflectance near 633 nm missed the measured one by 4 percentage points in the median, but by 19 to 28 in copper, TiN and AuAl₂, and in an earlier test by 38 in VN."}, "notes": ["The spectrum is that of independent particles, without local fields or spin–orbit coupling. The free electrons' damping isn't calculated, but taken as 0.1 eV. The transitions between bands are smeared by 0.1 eV, and their lifetimes, which would smooth peaks and dips, are left out.", "A reflectance is a flat surface's at normal incidence, and the colour is that of its mirror reflection in daylight. They and ε are means over polarisations. The film is free-standing and has that mean ε, and the sunlight is AM1.5G. The sphere is far smaller than the wavelength, and a value for a range is a mean over photon energy. The dip is the lowest clear local minimum from 390 to 750 nm, and its place is only rough.", "The lowest plasmon is taken as the first energy at which ε₁ rises through zero with an ε₂ under 2, or under 5 if that zero is sharp. The strongest peak of energy loss can lie far higher. Over 8 eV ε₁ often grazes zero, so the plasmon can be many eV wide, and another zero could have counted. Its energy hasn't been tested against measurement."], "values": {"unscreened_plasma_energy_of_free_electrons_eV": 3.64, "least_unscreened_plasma_energy_over_polarisations_eV": 3.2, "polarisation_of_plasmon_and_onset": "across c", "lowest_plasmon_eV": 11.88, "interband_onset_eV": null, "reflectance_percent": {"450 nm": 43, "550 nm": 52, "633 nm": 52, "650 nm": 53}, "permittivity_at_633_nm": {"ε1": 0.15, "ε2": 18}, "dip_in_reflectance": {"wavelength_nm": 410, "reflectance_percent": 40}, "interband_ε2": {"0.5 eV": 80, "0.75 eV": 60, "1 eV": 39, "1.25 eV": 29, "1.5 eV": 26, "2 eV": 19, "3 eV": 12, "5 eV": 12}, "colour_CIELAB": {"L*": 76, "a*": 1, "b*": 9, "C*": 9}, "sunlight_absorbed_by_an_opaque_piece_percent": 43, "daylight_through_a_10_nm_film_percent": 28, "width_of_hyperbolic_range_eV": 0.0, "absorption_of_a_small_sphere_in_water_um2_per_um3": {"400 to 700 nm": 16, "700 to 1350 nm": 5.2}, "mean_interband_ε2_from_800_to_2500_nm": 45}, "structure": {"cell": {"a": 4.557, "c": 25.173}, "sites": [["Y", "3a", 0, 0, 0], ["Zr", "3b", 0, 0, 0.5], ["Zr", "6c", 0, 0, 0.2474], ["Rh", "6c", 0, 0, 0.1318], ["Rh", "6c", 0, 0, 0.3957]], "relaxed_in": "r²SCAN", "starting_structure": "a calculated one from the Alexandria database"}, "ground_state": {"method": "r²SCAN", "program": "dft", "energy_above_hull_meV_per_atom": 37, "magnetic_order": "none"}, "notes_on_the_results": {"notes": ["The free electrons' plasma energy is 3.64 eV (3.8 across c and 3.2 along c). The plasmon is given for light polarised across c, where the crystal conducts best. That polarisation's ε₁ first rises through zero at 1.87 eV, but with an ε₂ of 18 that is too damped to count as a plasmon. The lowest zero that is sharp, or has little loss, is the plasmon at 11.88 eV.", "Up to 8 eV, the mean ε₂ of the transitions between bands has a local peak of 17 at 4.2 eV. For light polarised across c, the ε₂ of the transitions between bands is already over 1 at 0.3 eV, the lowest energy that is looked at, so no onset is given. A clear window, in which it stays under 1 just above the plasmon, is looked for only where the plasmon lies under 5 eV.", "At 633 nm, by axis, ε is 0.47 + 19i across c and −0.49 + 18i along c.", "The absorption of a small sphere of it in water has no strong, clear peak between 0.5 and 5 eV, but rises to 44 μm² per μm³ by 5 eV. The sphere's plasmon needs ε₁ near −3.5 and a small ε₂.", "From 0.43 eV to 1.13 eV, ε₁ is negative for one polarisation and positive for another, and that is the widest of several such stretches. But to count as hyperbolic it has to be larger in size than ε₂ in both, and no such range is 0.05 eV wide. Within that stretch it comes nearest at 0.96 eV, where ε is −23 + 43i across c and 12 + 42i along c."]}, "run_times": {"this_property": ["r²SCAN single point with independent-particle optics (8 atoms, 400 k-points, 144 bands, k·p interpolation between the k-points): 1.9 min on 4 vCPUs (AMD EPYC)."]}}